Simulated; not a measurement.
{"formula": "Ag3ReBr2F6", "space_group": "C2/m", "property": "relaxed structure and formation energy", "method": {"name": "r²SCAN", "program": "dft", "known_error": "On oxides and halides in our tests, it missed measured formation enthalpies by 0.07 eV per atom and volumes by 1% on average. Its competing phases and elements may have used any of our builds. Put on one zero, their energies agreed within 0.13 meV per atom in nine of ten, but about one magnetic run in fifty ended in another state."}, "notes": ["The values with spin–orbit coupling rest on a further run, with no atom moved and the spins started along c. All the others leave it out.", "The hull is built from a list of measured and predicted phases of these elements, in the same method. Most of those were relaxed by a learned potential and then loosely by DFT, which in a few left the potential's cell as it was.", "In our tests the cohesive energies of 22 transition metals missed by 0.4 eV per atom on average, and a compound carries its elements' errors in proportion.", "A label such as Ag1 counts that element's sites, in the structure's order.", "The formation energy is relative to fcc Ag, hcp Re, solid Br₂ and F₂ molecules.", "Our list of phases has no other structure of this formula, so none was compared.", "Its gap is called direct or indirect in the zone of the magnetic cell, which is twice as large as the crystal's primitive cell and folds its bands.", "The magnetic orders were compared without spin–orbit coupling, which is strong on Re, and can change which is lowest.", "r²SCAN can choose the wrong magnetic order, or give one to a crystal that really has none."], "caution": "Some of these results are doubtful; see the notes after them.", "values": {"formation_energy_eV_per_atom": -1.543, "energy_above_hull_meV_per_atom": 0, "cohesive_energy_eV_per_atom": 3.55, "band_gap_eV": 0.26, "gap_is_direct": false, "least_direct_gap_eV": 0.39, "density_g_per_cm3": 5.78, "volume_Å3_per_atom": 18.75, "magnetic_order": "antiferromagnetic", "kind_of_order_is_decided_in_this_method": false, "net_moment_μB_per_formula_unit": 0.0, "formation_energy_with_spin_orbit_eV_per_atom": -1.539, "band_gap_with_spin_orbit_eV": 0.27, "dimensions_of_bonding": 3, "is_polar": false, "nearest_neighbours_Å": {"Re–F": 1.89, "Ag–Br": 2.59}, "neighbours": {"Ag1": "2 Br at 2.60 Å and 4 F at 2.68 Å", "Ag2": "2 Br at 2.59 Å and 4 F (2 at 2.71 and 2 at 2.88 Å)", "Re": "6 F (4 at 1.89 and 2 at 1.91 Å) [ReF₆ octahedron, angles 86 to 94°]", "Br": "3 Ag (2 at 2.59 and 1 at 2.60 Å)", "F1": "1 Re at 1.91 Å and 2 Ag at 2.71 Å", "F2": "1 Re at 1.89 Å and 2 Ag at 2.68 and 2.88 Å"}, "shortest_distances_of_other_pairs_Å": {"Ag–Ag": 3.57, "Ag–Re": 3.87}, "lowest_mixture_of_other_formulas": [{"formula": "AgReF6", "space_group": "R-3", "share_of_atoms": 0.667, "formation_energy_eV_per_atom": -2.084, "structure_is_from": "our own calculations"}, {"formula": "AgBr", "space_group": "Fm-3m", "share_of_atoms": 0.333, "formation_energy_eV_per_atom": -0.456, "structure_is_from": "the Materials Project"}], "energy_above_that_mixture_meV_per_atom": -2}, "structure": {"cell": {"a": 13.75, "b": 7.13, "c": 4.591, "beta": 91.29}, "sites": [["Ag", "2a", 0, 0, 0], ["Ag", "4f", 0.25, 0.25, 0.5], ["Re", "2d", 0, 0.5, 0.5], ["Br", "4i", 0.1849, 0, 0.1354], ["F", "4i", 0.3823, 0, 0.7135], ["F", "8j", 0.0595, 0.311, 0.7309]], "relaxed_in": "r²SCAN", "before_relaxation": {"source": "a calculated one from the Alexandria database", "space_group": "C2/m", "cell": {"a": 14.04, "b": 7.269, "c": 4.91, "beta": 95.43}, "sites": [["Ag", "2a", 0, 0, 0], ["Ag", "4f", 0.25, 0.25, 0.5], ["Re", "2d", 0, 0.5, 0.5], ["Br", "4i", 0.1839, 0, 0.1593], ["F", "4i", 0.3904, 0, 0.7082], ["F", "8j", 0.0618, 0.3094, 0.7243]]}}, "notes_on_the_results": {"notes": ["DFT reaches this structure both by itself and after a learned potential has taken the relaxation's first steps. No distortion of lower symmetry was looked for, except any that an order of spins or orbitals brings, so the crystal may be unstable against one.", "Through its 2 Br and 4 F, Ag1 shares corners with 8 Ag (Ag–Br/F–Ag 110 to 118°) and 4 Re. Through its 2 Br and 4 F, Ag2 shares edges with 2 Ag and 2 Re, and corners with 4 Ag (Ag–Br/F–Ag 110 to 118°). Through its 6 F, Re shares edges with 4 Ag, and corners with 4 Ag.", "The magnetic order is undecided, since the lowest states are too close to rank with confidence.", "The gap depends on the order: in r²SCAN and on the same k-points, another state, with a net moment of 2.0 μB per formula unit, has a gap that is 0.06 eV narrower.", "Without a U, the gap in r²SCAN of a compound with moments on an open d shell can be several times too narrow."]}, "run_times": {"relaxation_and_ground_state": ["The learned potential PET-MAD, first guess at the structure, which DFT may not use (12 atoms): 12 s on 4 vCPUs (AMD EPYC).", "r²SCAN single point, 9 runs (12 atoms): from 18 s (60 k-points, light settings) to 42 s (72 k-points, spin-polarised, light settings) on 4 vCPUs (Intel Xeon), summing to 3.9 min.", "r²SCAN single point, 10 runs (spin-polarised): from 10 s (12 atoms, 192 k-points) to 27 s (24 atoms, 36 k-points, light settings) on 16 vCPUs, summing to 2.8 min.", "r²SCAN relaxation, 7 runs (spin-polarised): from 10 s (12 atoms, 48 k-points, 2 steps) to 91 s (24 atoms, 36 k-points, 12 steps) on 16 vCPUs, summing to 4.5 min.", "r²SCAN single point with band energies, 3 runs (24 atoms, spin-polarised): from 23 s (36 k-points, bands at 12 k-points) to 81 s (96 k-points, bands at 92 k-points) on 16 vCPUs (Intel Xeon), summing to 2.7 min.", "r²SCAN+SOC single point with band energies (24 atoms, 36 k-points, bands at 12 k-points): 64 s on 16 vCPUs (Intel Xeon).", "Together these used 3.2 vCPU-hours."]}}